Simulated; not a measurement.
{"formula": "Na3Sc(PO4)2", "space_group": "C2/m", "property": "refractive index and optical absorption", "method": {"name": "r²SCAN by independent particles, moved to HSE06's gap, without excitons, local fields, phonons or spin–orbit coupling", "program": "dft", "known_error": "In our tests on 54 crystals with direct gaps over 1.2 eV, it missed the refractive index measured below the gap by 3% on average, while Abbe numbers were about a quarter too high, and absorption near the edge was often only half the measured."}, "notes": ["The onsets share the error of HSE06's gap. In our tests on 19 crystals other than halides to which it gave over 6 eV, HSE06 missed the measured gap, mostly an edge of absorption, by 0.65 eV on average, and was usually too narrow.", "Coordinates of k are in the reciprocal axes of the conventional cell.", "The remaining notes are on the crystal's structure and ground state.", "The gap in r²SCAN is typically 20 to 30% too narrow, by our tests."], "values": {"refractive_index_at_long_wavelengths": 1.62, "electronic_permittivity": 2.61, "refractive_index_at_589_nm": 1.63, "refractive_index_at_589_nm_by_polarisation": {"at 3° from c": 1.62, "along b": 1.63, "nearly perpendicular to the bc plane": 1.64}, "birefringence_at_long_wavelengths": 0.023, "birefringence_at_589_nm": 0.025, "abbe_number": 63, "onset_of_direct_absorption_at_1_per_μm_eV": 6.58, "onset_above_band_gap_eV": 0.25, "onset_of_direct_absorption_at_10_per_μm_eV": 6.97, "direct_absorption_at_589_nm_per_μm": 0, "efficiency_of_an_ideal_solar_cell_0.5_μm_thick_by_direct_absorption_percent": 0.0}, "structure": {"cell": {"a": 8.644, "b": 5.449, "c": 6.997, "beta": 90.63}, "sites": [["Na", "2a", 0, 0, 0], ["Na", "4i", 0.311, 0, 0.7729], ["Sc", "2c", 0, 0, 0.5], ["P", "4i", 0.3462, 0, 0.2731], ["O", "4i", 0.2345, 0, 0.4432], ["O", "4i", 0.2565, 0, 0.0872], ["O", "8j", 0.0472, 0.2692, 0.7133]], "relaxed_in": "r²SCAN", "starting_structure": "a calculated one, made by putting other elements into a structure from the Materials Project or the Crystallography Open Database and relaxing it with the learned potential PET-OMat"}, "ground_state": {"method": "r²SCAN", "program": "dft", "energy_above_hull_meV_per_atom": 0, "magnetic_order": "none"}, "notes_on_the_results": {"notes": ["Every transition is moved up by 1.48 eV, which makes the least direct gap 6.34 eV, as in HSE06. That is also its band gap.", "The transition across r²SCAN's least direct gap, at the zone-boundary point k = (1, 0, 0), is forbidden or nearly so: its Kane energy 2|p|²/m is under 0.01 eV. The first transition at that point whose mean Kane energy is 1 eV or more lies 2.94 eV higher.", "Some polarisation reaches 1 per μm at 6.54 eV, and at 6.84 eV all of them do, a spread of 0.30 eV. The first polarisation lies along b and the last at 6° from a, 90° apart.", "Up to 13 eV, the mean ε₂, smoothed by 0.1 eV, has peaks of 1.8 at 7.6 eV, 1.9 at 9.4 eV, 2.3 at 10.8 eV and 2.7 at 12.2 eV."]}, "run_times": {"this_property": ["HSE06 single point with band energies (14 atoms, 36 k-points, bands at 3 k-points): 7 s on 16 vCPUs (AMD EPYC).", "r²SCAN single point with independent-particle optics (14 atoms, 96 k-points, 48-point k-mesh for the optics, 92 bands, k·p interpolation between the k-points): 62 s on 4 vCPUs (Intel Xeon).", "r²SCAN single point with independent-particle optics (14 atoms, 96 k-points, 1 k-point for the optics, 30 empty bands): 23 s on 4 vCPUs (Intel Xeon).", "Together these used 7.5 vCPU-minutes."]}}